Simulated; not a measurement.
{"material": "amorphous Ta₈₀Ni₂₀", "nominal_atomic_percent": {"Ni": 20.0, "Ta": 80.0}, "how_its_cells_were_made": "The learned potential PET-MAD-S 1.6 cooled 6 melts of about 100 atoms (starting temperature 2600 to 2800 K) at 21 to 63 K/ps, with its pressure corrected to DFT's, to 45% of their starting temperature, and then to 300 K in a few ps. VASP, in r²SCAN at one k-point, without spin, then relaxed each glass's atoms and volume at 0 K. So fast a quench leaves more disorder than a real glass has, and the composition may really crystallise or unmix.", "cells": 6, "density": {"method": "The volume that VASP's r²SCAN gave after the learned potential's quench.", "known_error": "Against 31 measured amorphous metals it was 3% high on average, and its root-mean-square error in a change was 9%.", "g_per_cm3": 15.3}, "resistivity": {"method": "Calculated by the Kubo–Greenwood formula, in r²SCAN without spin, by our plane-wave PAW DFT code, at 500 eV on a shifted 3×3×3 mesh. The formula's delta function is broadened to a half-width of 0.1 eV at 1/e of its height. The cells' conductivities are averaged over the axes and then over the cells. The structure is VASP's relaxed one, with no thermal motion, so the temperature enters only by the Fermi function. Spin–orbit coupling, localisation beyond the cell, and a real sample's impurities, voids and surfaces are left out.", "known_error": "It narrowly missed our bar on 93 measured amorphous metals with under 40% of Mn, Fe and Co. It was about 10% low on average, and the root-mean-square error of the logarithm was 26% (32% among films), against 53% for one constant. By a split made afterwards, the 71 that are based on transition metals give 21% against 28%, with 83% of clearly different pairs in the right order, where our bar is 85%. All ten that measure over 300 µΩ cm came out at 0.4 to 0.7 of that. Only one of the 93 held nitrogen, and none was a boride or phosphide of an early transition metal.", "numerical_tests": "In tests on other cells, a 4×4×4 mesh moved seven resistivities by −2 to +7%. In PBEsol, 200 atoms moved three glasses' by about 1%, and raised a better conductor's by 19%. Our own sum on VASP's matrix elements agreed within 3% in three cells, in r²SCAN and PBEsol.", "cautions": ["Some of these results are doubtful; see the notes after them."], "at_300_k_microohm_cm": 152.0, "its_standard_error_over_the_cells": 3.0, "by_cell_microohm_cm": {"1": 153.0, "2": 157.0, "3": 140.0, "4": 156.0, "5": 151.0, "6": 160.0}, "at_other_broadenings_microohm_cm": {"0.05 eV": 158.0, "0.2 eV": 149.0, "0.4 eV": 143.0}, "notes_on_the_results": {"cautions": ["In cells 3 and 5, Bragg reflections are stronger than in most of our glasses, and such partial order can lower the resistivity.", "In cells 2, 4 and 6, the program found no broadening at which the conductivity is level at 300 K.", "Among the checked alloys that were calculated at 100 to 200 µΩ cm, one constant did as well as this method (22%), so a small difference from another such alloy may not be real."]}}, "thermal_conductivity": {"method": "The electrons' part is from the same Kubo–Greenwood sums, in r²SCAN without spin, by our plane-wave PAW DFT code. The vibrations' part is by the harmonic theory of Allen and Feldman, in r²SCAN without spin, by our plane-wave PAW DFT code. That relaxed the atoms of cells 1 and 2 again, and found the force constants by perturbation theory, at 500 eV and Γ with the levels smeared by 0.2 eV. They were interpolated to 4×4×4 wavevectors, and the theory's delta function was given a standard deviation of 0.43 meV. The structure is frozen at every temperature. Anharmonicity and the long free paths of sound waves are left out.", "known_error": "It failed our check on 17 totals from laboratories, with a root-mean-square error of the logarithm of 44%, against 42% for a guess from one resistivity for all. Without one paper's three Fe–Sn films, whose values are indirect, those are 27 and 39%. By a split made afterwards, the seven non-magnetic ones, all bulk glasses of Zr or Pd, give 9 and 15%, but are too few to judge by. The electrons' part has the resistivity's error. In five non-magnetic glasses the vibrations' part was 0.4 to 0.8 of what the measured total leaves after the Wiedemann–Franz law. Only room temperature was compared.", "cautions": ["Some of these results are doubtful; see the notes after them."], "total_at_300_k_w_per_m_k": 5.37, "electrons_part_at_300_k_w_per_m_k": 4.83, "their_lorenz_number_v2_per_k2": 2.45e-08, "vibrations_part_at_300_k_w_per_m_k": 0.54, "total_by_temperature_w_per_m_k": {"100 K": 2.06, "150 K": 2.91, "200 K": 3.73, "250 K": 4.55, "300 K": 5.37, "400 K": 7.03, "500 K": 8.71, "600 K": 10.4}, "notes_on_the_results": {"cautions": ["In cell 1, some interpolated modes away from Γ are imaginary, and are left out."]}}, "thermopower": {"method": "The same Kubo–Greenwood sums, in r²SCAN without spin, by our plane-wave PAW DFT code.", "known_error": "It isn't converged in the mesh or the broadening, and halving or doubling that flipped its sign in about a third of 270 alloys. In three papers' nine glasses, eight of them based on Ca or Ga, its sign was right, and its root-mean-square error was 4 µV/K, against 6 for guessing zero. It didn't follow their changes with composition.", "at_300_k_microvolt_per_k": 3.0, "its_standard_error_over_the_cells": 0.8, "at_other_broadenings_microvolt_per_k": {"0.05 eV": 5.7, "0.2 eV": 1.9}}, "density_of_states": {"method": "Our sums over the same levels, in r²SCAN without spin, by our plane-wave PAW DFT code, each broadened by exp(−x²/s²) with s = 0.15 eV, and counting both spins.", "known_error": "It wasn't checked against measurements. A measured Sommerfeld coefficient is larger than the bare one, by the electrons' coupling to vibrations and spins.", "at_the_fermi_level_per_ev_and_atom": 0.83, "bare_sommerfeld_coefficient_mj_per_k2_and_mole_of_atoms": 2.0, "by_depth_below_the_fermi_level_per_ev_and_atom": {"0.5 eV": 1.01, "1 eV": 1.22, "1.5 eV": 1.38, "2 eV": 1.41, "2.5 eV": 1.44, "3 eV": 1.29, "3.5 eV": 0.87, "4 eV": 0.92, "4.5 eV": 0.87, "5 eV": 0.36, "5.5 eV": 0.22, "6 eV": 0.13, "6.5 eV": 0.16, "7 eV": 0.08, "7.5 eV": 0.08, "8 eV": 0.05}}, "thermodynamics": {"method": "Our harmonic sums over the modes of cells 1 and 2, in r²SCAN without spin, by our plane-wave PAW DFT code, at constant volume and with no part for electrons or spins.", "known_error": "They weren't checked against measurements. They leave out anharmonicity, expansion, the glass transition and the configurational entropy.", "heat_capacity_j_per_g_k": {"100 K": 0.116, "150 K": 0.137, "200 K": 0.146, "250 K": 0.15, "300 K": 0.153, "400 K": 0.156, "500 K": 0.157, "600 K": 0.158}, "vibrational_entropy_at_300_k_j_per_k_and_mole_of_atoms": 38.8, "zero_point_energy_mev_per_atom": 25.2}, "notes_on_the_results": {"remarks": ["1 of the 6 melts showed Bragg peaks at first, and ended amorphous only when cooled again, faster."]}, "run_times": ["r²SCAN ground state and Kubo–Greenwood sums in our DFT code, 6 runs (100 atoms): 382 to 420 s each on 16 vCPUs (AMD EPYC).", "r²SCAN relaxation, perturbation theory and Allen–Feldman sums in our DFT code, 2 runs (100 atoms): 757 to 971 s each on 16 vCPUs (AMD EPYC)."]}